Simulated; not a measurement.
{"formula": "TiSi2O6", "space_group": "C2/c", "property": "point defect", "of": {"defect": "interstitial H"}, "method": {"name": "HSE06 supercell at one k-point, with the atoms held where r²SCAN left them after a search in PBEsol, and corrected for its size", "program": "VASP 6.6.1, with our DFT code for the band gap and the permittivities, and pydefect 0.10.1 for the correction"}, "notes": ["Charges from +1 to −1 were calculated, in a supercell of 72 atoms whose images lie 9.6 Å apart. There, at one mean-value k-point, away from Γ, VASP relaxed eleven defect structures with PBEsol, and then, with r²SCAN, the best at each charge that the defect held. A relaxation stops, often at its first step in the second functional, once it is predicted to gain under 4 meV more in the first or 8 meV in the second, and that gain is counted. One that runs out of steps may have up to 50 meV left. The size correction (after Kumagai and Oba) uses a static permittivity of 7.9 to 10.0 by axis.", "Only its likeliest places were calculated, so a lower one may have been missed. Only the nearest neighbours are listed, so longer bonds may be left out.", "In such a compound of Ti, HSE06's gap may be too wide as well as too narrow, and the levels' depths err with it.", "The remaining notes are on the crystal's structure and ground state.", "In a wide-gap oxide of Ti, V, Nb, Ta, Mo or W, the gap in r²SCAN is typically 0 to 15% below the measured edge of absorption, by our tests."], "caution": "Some of these results are doubtful; see the notes after them.", "values": {"host_band_gap_eV": 5.21, "stable_charges": [1, 0], "transition_levels": [{"charges": "+1/0", "above_valence_band_eV": 3.86, "below_conduction_band_eV": 1.35}]}, "structure": {"cell": {"a": 9.615, "b": 8.729, "c": 5.312, "beta": 109.93}, "sites": [["Ti", "4e", 0, 0.1083, 0.25], ["Si", "8f", 0.2017, 0.4164, 0.2499], ["O", "8f", 0.1166, 0.0697, 0.6332], ["O", "8f", 0.1397, 0.2422, 0.2226], ["O", "8f", 0.1419, 0.4931, 0.9574]], "relaxed_in": "r²SCAN", "starting_structure": "a calculated one from the Materials Project"}, "ground_state": {"method": "r²SCAN", "program": "our DFT code", "energy_above_hull_meV_per_atom": 24, "magnetic_order": "none"}, "notes_on_the_results": {"notes": ["VASP then ran HSE06 on three of the defect's structures and on the perfect cell, with the atoms held. Those are the states that were stable in r²SCAN or might become so, and the hybrid hasn't tested any other charge. The valence-band top is the perfect cell's highest level, moved by r²SCAN's step from its k-point to the true top, and the gap of 5.2 eV is HSE06's by our DFT code.", "As the Fermi level rises through the gap, the defect's charge goes from +1 to 0. (+1/0) lies 3.86 eV above the valence-band top and 1.35 eV below the conduction-band bottom. No negative state was found to be stable in the gap.", "Counting from the valence-band top, the study from r²SCAN's energies, in the same gap, has (+1/0) at 4.05 eV. Not all of that study's levels are settled.", "At a charge of +1, it has 1 O at 0.99 Å. At a charge of 0, with one unpaired electron and 89% of the atoms' spin on one Ti, it has 1 O at 0.97 Å.", "At a charge of 0, HSE06 leaves a force of 0.8 eV/Å, net of any in the perfect cell, on an atom, so that state might gain up to some tenths of an eV by relaxing."], "on_the_method": {"known_error": "This sort of defect wasn't checked systematically, but donors' levels deeper than 0.1 eV were 0.3 eV from measured ones on average, and anion vacancies' 0.5 eV."}}, "run_times": {"this_property": ["Our DFT code, r²SCAN single point (18 atoms, 48 k-points): 3 s on 16 vCPUs (AMD EPYC).", "Our DFT code, HSE06 single point with band energies (18 atoms, 30 k-points, bands at 3 k-points): 72 s on 16 vCPUs (Intel Xeon).", "Our DFT code, r²SCAN single point with band energies (18 atoms, 96 k-points, bands at 4 k-points): 2 s on one H100 GPU.", "Our DFT code, r²SCAN DFPT Γ-point phonons, permittivity and Born charges with their ground state (18 atoms, 48 k-points, further k-points of its own for the field's response): 4 s on one H100 GPU.", "pydefect, finite-size charge corrections, 13 runs: 2 to 3 s each on 4 vCPUs (AMD EPYC), summing to 38 s.", "Its runs, timed or not, include those on the perfect crystal, and the semilocal search for the defect's structures."]}}